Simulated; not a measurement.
{"formula": "Ca2BiInO6", "space_group": "P2_1/c", "property": "Bader charges", "method": {"name": "r²SCAN, with Bader's analysis of the density", "program": "our DFT code", "known_error": "In our tests on over 100 crystals, our DFT code's and VASP's mean charges of an element differed by 0.01 e in the median, and by about 0.3 e at most, in perchlorates, where our DFT code's match a calculation with all the electrons."}, "notes": ["A Bader charge is not an oxidation state: in a salt it's usually smaller, and in an alloy it also counts how the atoms share the space.", "Our own script averages the atoms' charges, and gives any maximum of the density on a bond between two like atoms of a non-metal or metalloid to those atoms.", "The values leave out spin–orbit coupling.", "The remaining notes are on the crystal's structure and ground state.", "The gap of an oxide of Zn, Cd, In or tetravalent Sn in r²SCAN is often half the real one."], "structure": {"cell": {"a": 5.609, "b": 5.832, "c": 9.799, "beta": 124.58}, "sites": [["Ca", "4e", 0.2692, 0.0585, 0.752], ["Bi", "2a", 0, 0, 0], ["In", "2d", 0.5, 0, 0.5], ["O", "4e", 0.1275, 0.0522, 0.246], ["O", "4e", 0.2544, 0.7022, 0.0651], ["O", "4e", 0.3628, 0.1935, 0.0591]], "relaxed_in": "r²SCAN", "starting_structure": "a calculated one from the Alexandria database"}, "values": {"mean_charges_e": {"Ca": 1.61, "Bi": 2.58, "In": 1.98, "O": -1.3}, "mean_basin_volumes_Å3": {"Ca": 11.8, "Bi": 12.3, "In": 11.5, "O": 14.1}}, "ground_state": {"method": "r²SCAN", "program": "our DFT code", "energy_above_hull_meV_per_atom": 0, "magnetic_order": "none"}, "run_times": {"this_property": ["Our DFT code, r²SCAN single point with Bader charges (20 atoms, 150 k-points): 12 s on 16 vCPUs (AMD EPYC)."]}}